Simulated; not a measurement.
{"material": "amorphous Ge₀.₈Mg₀.₂O₁.₈ on 4H-SiC", "family": "amorphous insulators on GaN and silicon carbide", "design": {"channel": "4H-SiC", "host": "Ge", "guest": "Mg", "share": 0.2, "nitrogen": 0}, "what": "one cell of amorphous Ge₀.₈Mg₀.₂O₁.₈", "formula": "Mg8Ge32O72", "method": "Quenched from the melt with the learned potential PET-MAD, which also gave the vibrations, and relaxed with its cell in r²SCAN (our DFT code). The gap with vibrations is from one snapshot, so its difference from the gap at rest is noisy. A gap is at Γ. It passes over one filled level for every 20 anions, and up to as many empty ones that are spread over fewer than ten atoms. The optical permittivity is from r²SCAN in VASP.", "check_against_measurements": {"summary": "Barriers for holes were compared with 18 photoemission values from three groups, mostly of simple oxides on GaN. A change of insulator within one group's values was 0.63 eV off, against 1.03 eV for predicting no change, but among the metal oxides alone it was hardly better than predicting no change. Barriers for electrons failed the same check (1.6 eV off, no better than no change), and oxynitrides, the interface's own dipole and the other properties are unchecked.", "properties": {"barrier for holes": {"bar": "missed, with an error in a change of 0.63 eV, where 0.5 was allowed and predicting no change gives 1.03", "least_change_taken_as_resolved": "0.65 eV"}}, "failed": {"barrier for electrons": "an error in a change of 1.63 eV, against a bar of 0.50 and 1.60 for predicting no change"}}, "known_limit": "Against 12 measured cases on GaN and SiC, ten of this method's conduction edges were within about 0.8 eV, as often high as low. MgO's was about 3 eV too low, and that of an oxide of Al and Ti 1.5 eV too high. So a change in the barrier for electrons between insulators was no better than predicting none.", "caveats": ["By our own rule, a cell is partly crystallised if its cations' strongest Bragg peak is over half a perfect crystal's. Glassy ones have 0.15 to 0.4 of it, and some lie between.", "The hybrid's gaps of these glasses can miss those of real films by about 2 eV either way. Silica's is 9.9 eV against a measured 8.9 (Afanas'ev and Stesmans, 2000), and MgO's barriers on GaN are 2.3 eV for holes and 0.1 for electrons, against a measured 1.2 and 2.8 (Supardan and colleagues, 2019)."], "quench_ps": 15.6, "partly_crystallised": false, "density_g_cm3": 3.77, "optical_permittivity_zz": 2.725, "gap_ev": {"r2scan": 2.906, "hse06": 4.067, "dielectric_dependent_pbe0": 6.03, "dielectric_dependent_pbe0_with_vibrations": 5.823}, "cations": {"Ge": {"anions_around": 4.156, "median_bond_angstrom": 1.758}, "Mg": {"anions_around": 4.5, "median_bond_angstrom": 2.033}}, "largest_force_left_ev_angstrom": 0.015, "structure_from_learned_potential": {"lattice_angstrom": [[11.732, 0.0, 0.0], [0.0, 11.732, 0.0], [0.0, 0.0, 11.732]], "sites_fractional": [["Ge", 0.2398, 0.5986, 0.8445], ["O", 0.5834, 0.6245, 0.6117], ["Mg", 0.9685, 0.496, 0.2181], ["O", 0.6943, 0.4809, 0.2966], ["Mg", 0.2686, 0.823, 0.2265], ["Ge", 0.1589, 0.903, 0.5121], ["Ge", 0.5792, 0.371, 0.8778], ["O", 0.7947, 0.08, 0.1572], ["O", 0.481, 0.3336, 0.9847], ["O", 0.3254, 0.5185, 0.1159], ["O", 0.0558, 0.0156, 0.5358], ["Ge", 0.3649, 0.0435, 0.1345], ["Mg", 0.2573, 0.3588, 0.7143], ["O", 0.3596, 0.6556, 0.7782], ["O", 0.508, 0.4764, 0.798], ["O", 0.0365, 0.2493, 0.4862], ["O", 0.3563, 0.9687, 0.2751], ["Mg", 0.3347, 0.2613, 0.2977], ["O", 0.2372, 0.4535, 0.8609], ["Ge", 0.3253, 0.5148, 0.4531], ["O", 0.8797, 0.8617, 0.1566], ["O", 0.0152, 0.4661, 0.3938], ["Ge", 0.6215, 0.7634, 0.6497], ["Ge", 0.5023, 0.8238, 0.0836], ["O", 0.2001, 0.6658, 0.9719], ["O", 0.753, 0.7635, 0.7127], ["O", 0.1296, 0.6077, 0.7359], ["O", 0.7577, 0.6665, 0.0498], ["O", 0.3816, 0.2591, 0.6775], ["O", 0.6267, 0.2649, 0.3733], ["Ge", 0.0569, 0.1348, 0.3877], ["Ge", 0.4269, 0.7788, 0.8325], ["O", 0.2257, 0.6268, 0.4713], ["O", 0.3062, 0.8646, 0.847], ["O", 0.5128, 0.8317, 0.7251], ["Ge", 0.909, 0.5219, 0.5083], ["Ge", 0.1389, 0.6579, 0.5961], ["O", 0.5823, 0.1379, 0.5855], ["Mg", 0.9626, 0.5594, 0.7785], ["O", 0.9273, 0.1609, 0.69], ["O", 0.6462, 0.021, 0.3813], ["O", 0.9375, 0.6484, 0.287], ["Ge", 0.8572, 0.8137, 0.8102], ["Ge", 0.9295, 0.0267, 0.6387], ["O", 0.7967, 0.6132, 0.4753], ["O", 0.2646, 0.1601, 0.1719], ["Ge", 0.1176, 0.3766, 0.4611], ["Ge", 0.517, 0.2781, 0.1173], ["Ge", 0.5807, 0.1411, 0.4379], ["Mg", 0.1042, 0.3911, 0.9465], ["O", 0.1643, 0.4278, 0.5884], ["Ge", 0.767, 0.8142, 0.0625], ["O", 0.307, 0.1059, 0.9381], ["O", 0.7011, 0.6936, 0.2631], ["Ge", 0.5204, 0.499, 0.6503], ["Ge", 0.525, 0.2512, 0.6655], ["Ge", 0.7077, 0.5753, 0.1671], ["O", 0.8743, 0.2723, 0.0309], ["Ge", 0.1708, 0.1581, 0.8851], ["O", 0.3811, 0.4955, 0.5893], ["O", 0.6401, 0.8668, 0.1195], ["O", 0.4224, 0.5582, 0.3493], ["O", 0.1225, 0.0152, 0.8774], ["O", 0.066, 0.2335, 0.263], ["O", 0.0369, 0.0425, 0.1171], ["O", 0.7104, 0.4318, 0.9135], ["O", 0.1162, 0.2355, 0.0101], ["O", 0.21, 0.1309, 0.3911], ["O", 0.4298, 0.1516, 0.4049], ["O", 0.9364, 0.7, 0.8466], ["O", 0.9534, 0.4446, 0.8973], ["O", 0.9395, 0.9122, 0.7304], ["O", 0.1443, 0.2644, 0.7932], ["O", 0.5843, 0.376, 0.5961], ["Ge", 0.7944, 0.2268, 0.1483], ["O", 0.8285, 0.4791, 0.1206], ["O", 0.0106, 0.65, 0.5209], ["Mg", 0.0838, 0.6934, 0.355], ["Mg", 0.9096, 0.2993, 0.6127], ["O", 0.5641, 0.5506, 0.1233], ["O", 0.4752, 0.1464, 0.1689], ["O", 0.8046, 0.0173, 0.5556], ["O", 0.1751, 0.6833, 0.2155], ["O", 0.8209, 0.3821, 0.4861], ["O", 0.1603, 0.8035, 0.6212], ["O", 0.7921, 0.8787, 0.9291], ["O", 0.1503, 0.8486, 0.3744], ["O", 0.2534, 0.3907, 0.3848], ["O", 0.6246, 0.8377, 0.5212], ["O", 0.8437, 0.2885, 0.2751], ["Ge", 0.1167, 0.1652, 0.1411], ["Ge", 0.8156, 0.7013, 0.3546], ["O", 0.4496, 0.9607, 0.0413], ["O", 0.6633, 0.2878, 0.1176], ["O", 0.0912, 0.4832, 0.1009], ["O", 0.414, 0.7533, 0.1768], ["Ge", 0.1953, 0.5904, 0.1038], ["O", 0.602, 0.2488, 0.7952], ["Ge", 0.4436, 0.5214, 0.2043], ["Ge", 0.9156, 0.0, 0.1941], ["Ge", 0.2512, 0.9614, 0.9408], ["Ge", 0.8395, 0.4122, 0.9841], ["O", 0.5069, 0.7486, 0.9522], ["O", 0.3015, 0.9582, 0.5217], ["O", 0.8305, 0.8447, 0.3951], ["O", 0.9557, 0.037, 0.3369], ["Ge", 0.7293, 0.9272, 0.4666], ["O", 0.9313, 0.466, 0.6444], ["O", 0.4483, 0.3645, 0.2219], ["Ge", 0.7418, 0.3595, 0.3618], ["Ge", 0.3292, 0.0396, 0.4034], ["O", 0.2426, 0.9412, 0.0904]]}, "structure_after_r2scan": {"lattice_angstrom": [[11.727, -0.259, 0.275], [-0.259, 11.914, -0.109], [0.275, -0.109, 11.584]], "sites_fractional": [["Ge", 0.2313, 0.5834, 0.848], ["O", 0.5998, 0.6301, 0.6419], ["Mg", 0.9553, 0.4808, 0.2263], ["O", 0.6889, 0.4826, 0.3076], ["Mg", 0.2656, 0.8217, 0.2245], ["Ge", 0.1521, 0.9075, 0.5139], ["Ge", 0.583, 0.371, 0.8763], ["O", 0.8092, 0.0995, 0.1593], ["O", 0.4906, 0.3283, 0.9917], ["O", 0.3259, 0.5047, 0.1322], ["O", 0.0551, 0.0233, 0.5311], ["Ge", 0.3711, 0.0407, 0.1314], ["Mg", 0.2637, 0.3505, 0.7062], ["O", 0.3567, 0.6417, 0.7863], ["O", 0.5071, 0.4699, 0.8049], ["O", 0.0352, 0.2489, 0.4867], ["O", 0.3555, 0.9695, 0.273], ["Mg", 0.33, 0.2568, 0.3017], ["O", 0.2172, 0.4399, 0.8519], ["Ge", 0.3133, 0.5066, 0.4765], ["O", 0.869, 0.8744, 0.1681], ["O", 0.018, 0.4658, 0.396], ["Ge", 0.6035, 0.7767, 0.6516], ["Ge", 0.5013, 0.8305, 0.07], ["O", 0.1985, 0.6422, 0.9839], ["O", 0.7053, 0.843, 0.7341], ["O", 0.1252, 0.6163, 0.7443], ["O", 0.7526, 0.674, 0.0579], ["O", 0.3894, 0.2561, 0.6646], ["O", 0.6496, 0.248, 0.3501], ["Ge", 0.0638, 0.1303, 0.3928], ["Ge", 0.4106, 0.7753, 0.8293], ["O", 0.2439, 0.6372, 0.4939], ["O", 0.284, 0.8433, 0.8596], ["O", 0.4722, 0.8271, 0.7011], ["Ge", 0.913, 0.519, 0.5138], ["Ge", 0.1405, 0.6712, 0.6043], ["O", 0.6004, 0.1512, 0.5747], ["Mg", 0.9593, 0.5605, 0.7726], ["O", 0.9156, 0.1621, 0.6919], ["O", 0.6512, 0.0103, 0.3764], ["O", 0.9314, 0.6379, 0.295], ["Ge", 0.8374, 0.8203, 0.7939], ["Ge", 0.9199, 0.0309, 0.6362], ["O", 0.7996, 0.6061, 0.4928], ["O", 0.2766, 0.1594, 0.1626], ["Ge", 0.1158, 0.374, 0.4503], ["Ge", 0.5293, 0.2726, 0.1211], ["Ge", 0.5917, 0.1342, 0.427], ["Mg", 0.0874, 0.3853, 0.9607], ["O", 0.186, 0.4293, 0.5708], ["Ge", 0.7688, 0.8191, 0.0665], ["O", 0.3087, 0.096, 0.9196], ["O", 0.6998, 0.6942, 0.281], ["Ge", 0.5252, 0.5035, 0.6573], ["Ge", 0.5335, 0.2591, 0.6549], ["Ge", 0.703, 0.582, 0.1769], ["O", 0.8897, 0.296, 0.0246], ["Ge", 0.1764, 0.1484, 0.8717], ["O", 0.3862, 0.4918, 0.6047], ["O", 0.6382, 0.8724, 0.1118], ["O", 0.4192, 0.5456, 0.3666], ["O", 0.116, 0.0083, 0.881], ["O", 0.0784, 0.2277, 0.2652], ["O", 0.044, 0.0435, 0.1147], ["O", 0.7169, 0.435, 0.9028], ["O", 0.1289, 0.2319, 0.0021], ["O", 0.219, 0.1339, 0.391], ["O", 0.4411, 0.148, 0.4042], ["O", 0.8764, 0.6874, 0.775], ["O", 0.9592, 0.4687, 0.9045], ["O", 0.9349, 0.9137, 0.7173], ["O", 0.1532, 0.2358, 0.7653], ["O", 0.5919, 0.3884, 0.5903], ["Ge", 0.8087, 0.2426, 0.1443], ["O", 0.8204, 0.4925, 0.1211], ["O", 0.0177, 0.6461, 0.525], ["Mg", 0.0759, 0.6921, 0.3584], ["Mg", 0.8995, 0.2946, 0.6101], ["O", 0.5612, 0.5496, 0.1369], ["O", 0.4878, 0.1394, 0.1655], ["O", 0.8013, 0.0216, 0.5487], ["O", 0.1774, 0.6752, 0.2244], ["O", 0.8194, 0.3799, 0.4883], ["O", 0.1462, 0.8162, 0.6287], ["O", 0.8258, 0.8737, 0.9361], ["O", 0.1456, 0.8464, 0.3773], ["O", 0.2498, 0.3891, 0.3713], ["O", 0.6221, 0.8281, 0.5122], ["O", 0.8582, 0.3227, 0.2637], ["Ge", 0.1294, 0.1648, 0.136], ["Ge", 0.8133, 0.6936, 0.3706], ["O", 0.4528, 0.9639, 0.0288], ["O", 0.6766, 0.2896, 0.1087], ["O", 0.0895, 0.4679, 0.1173], ["O", 0.4077, 0.7615, 0.1631], ["Ge", 0.1986, 0.5737, 0.1189], ["O", 0.6063, 0.2551, 0.7852], ["Ge", 0.4415, 0.5056, 0.2208], ["Ge", 0.9174, 0.0107, 0.1947], ["Ge", 0.2416, 0.9578, 0.9402], ["Ge", 0.8367, 0.4285, 0.9834], ["O", 0.5107, 0.7619, 0.9323], ["O", 0.2953, 0.9635, 0.5237], ["O", 0.839, 0.8354, 0.4116], ["O", 0.9542, 0.0409, 0.3394], ["Ge", 0.7306, 0.9227, 0.4636], ["O", 0.943, 0.4551, 0.6427], ["O", 0.4558, 0.3537, 0.2302], ["Ge", 0.7429, 0.3659, 0.3634], ["Ge", 0.3333, 0.0413, 0.4042], ["O", 0.2426, 0.9428, 0.092]]}, "run_times": ["r²SCAN and HSE06 on the channel's crystal in our DFT code (8 atoms): 8 s on 16 vCPUs (Intel Xeon).", "melt, quench and vibrations of the glass with PET-MAD, 6 runs (112 atoms): 919 to 2,977 s each on 4 vCPUs (AMD EPYC, Intel Xeon).", "r²SCAN relaxation of the glass in our DFT code, 6 runs (112 atoms): 230 to 579 s each on 16 vCPUs (AMD EPYC, Intel Xeon).", "levels of the glass in our DFT code, once with HSE06 and twice with dielectric-dependent PBE0, 6 runs (112 atoms): 541 to 1,096 s each on 16 vCPUs (Intel Xeon).", "melt and quench of the insulator on the channel with PET-MAD, 10 runs (292 atoms): 1,244 to 2,317 s each on 16 vCPUs (AMD EPYC).", "r²SCAN relaxation of the stack in our DFT code, 10 runs (388 atoms): 283 to 637 s each on 16 vCPUs (AMD EPYC, Intel Xeon)."]}